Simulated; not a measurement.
{"formula": "PdAsO4·H2O", "space_group": "C2/c", "property": "electric field gradients and quadrupole couplings", "method": {"name": "r²SCAN", "program": "dft", "known_error": "In our tests on 74 crystals, none a known magnet or with a U, 83 quadrupole couplings lay typically 10% from the measured ones, but small ones can be far off, and in four salts with nearly degenerate d orbitals Fe's Mössbauer splittings were mostly 1.6 to 3 times too large."}, "notes": ["The gradients are for atoms at rest. Vzz is the tensor's principal value of largest size. A coupling is the size of eQVzz/h, for the isotope's tabulated quadrupole moment Q (Stone, IAEA, INDC(NDS)-0833, 2021). A site's number counts its element's sites in the structure's order.", "The gradients are those of the magnetic state, whose order, uneven filling of the orbitals or slight distortion can give a site a gradient or an asymmetry that the structure's symmetry forbids. Where it makes a site's atoms differ, the largest is given. An NQR line leaves out the hyperfine field of that order, which would split it.", "Our tests had no ²H. Where water or a CH₃, NH₃ or NH₄ group turns, a measured coupling is an average, and can be far smaller.", "The remaining notes are on the crystal's structure and ground state.", "r²SCAN can choose the wrong magnetic order, or give one to a crystal that really has none."], "caution": "Some of these results are doubtful; see the notes after them.", "structure": {"cell": {"a": 7.042, "b": 7.891, "c": 7.551, "beta": 112.17}, "sites": [["Pd", "4c", 0.25, 0.25, 0], ["H", "8f", 0.0841, 0.0385, 0.7009], ["As", "4e", 0, 0.4264, 0.25], ["O", "4e", 0, 0.8869, 0.25], ["O", "8f", -0.0083, 0.3069, 0.4326], ["O", "8f", 0.2191, 0.4564, 0.8352]], "relaxed_in": "r²SCAN", "starting_structure": "a calculated one from the Open Quantum Materials Database"}, "values": {"sites": {"Pd": {"Vzz_1e21_V_per_m2": null}, "H": {"Vzz_1e21_V_per_m2": 2.74, "asymmetry": 0.06, "isotope": "2H", "quadrupole_coupling_size_MHz": 0.189, "highest_NQR_line_MHz": 0.145}, "As": {"Vzz_1e21_V_per_m2": -3.18, "asymmetry": 0.28, "Vzz_axis": "at 36° to its shortest bond (to O)", "isotope": "75As", "quadrupole_coupling_size_MHz": 23.9, "highest_NQR_line_MHz": 12.1}, "O1": {"Vzz_1e21_V_per_m2": 7.34, "asymmetry": 0.34, "isotope": "17O", "quadrupole_coupling_size_MHz": 4.54, "highest_NQR_line_MHz": 1.33}, "O2": {"Vzz_1e21_V_per_m2": 14.1, "asymmetry": 0.81, "isotope": "17O", "quadrupole_coupling_size_MHz": 8.75, "highest_NQR_line_MHz": 2.39}, "O3": {"Vzz_1e21_V_per_m2": -13.0, "asymmetry": 0.99, "isotope": "17O", "quadrupole_coupling_size_MHz": 8.08, "highest_NQR_line_MHz": 2.14}}}, "ground_state": {"method": "r²SCAN", "program": "dft", "energy_above_hull_meV_per_atom": 10, "magnetic_order": "antiferromagnetic"}, "notes_on_the_results": {"notes": ["In 10²¹ V/m², Vzz comes out as −3.76 (asymmetry 0.51) at Pd. That isn't given as a value, since it's what is left of large parts that cancel, on which our codes have disagreed.", "By Löwdin's projections, As's p orbital along the axis of Vzz holds 0.66 electrons, and the two across it 0.66 each on average. These counts move charge from anions to cations, so they compare only between sites with like neighbours, and to about 0.03 electron. In our tests an imbalance of under 0.2 electron followed the gradient poorly.", "Where the asymmetry is near 1, Vzz's sign and axis say little.", "The remaining notes are on the crystal's structure and ground state.", "Without a U, the gap in r²SCAN of a compound with moments on an open d shell can be several times too narrow."]}, "run_times": {"this_property": ["r²SCAN single point with electric field gradients (36 atoms, 120 k-points, spin-polarised): 66 s on 16 vCPUs (Intel Xeon).", "r²SCAN single point (36 atoms, 120 k-points, spin-polarised): 54 s on 16 vCPUs (Intel Xeon).", "Together these used 32 vCPU-minutes."]}}